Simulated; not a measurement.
{"formula": "HgZrF6", "space_group": "Fm-3m", "property": "relaxed structure and formation energy", "method": {"name": "r²SCAN", "program": "dft", "known_error": "On oxides and halides in our tests, it missed measured formation enthalpies by 0.07 eV per atom and volumes by 1% on average. Its competing phases and elements may have used any of our builds. Put on one zero, their energies agreed within 0.13 meV per atom in nine of ten, but about one magnetic run in fifty ended in another state."}, "notes": ["A learned potential took the relaxation's first steps, and DFT finished it. No distortion of lower symmetry was looked for, except any that an order of spins or orbitals brings, so the crystal may be unstable against one.", "The values with spin–orbit coupling rest on a further run, with no atom moved. All the others leave it out.", "The hull is built from a list of measured and predicted phases of these elements, in the same method. Most of those were relaxed by a learned potential and then loosely by DFT, which in a few left the potential's cell as it was.", "In our tests the cohesive energies of 22 transition metals missed by 0.4 eV per atom on average, and a compound carries its elements' errors in proportion.", "Our list of phases has no other structure of this formula, so none was compared.", "The gap of a halide in r²SCAN is typically 25 to 35% too narrow, by our tests.", "With spin–orbit coupling a gap in r²SCAN is usually too narrow, so it needn't be nearer the real one than the gap without."], "values": {"formation_energy_eV_per_atom": -3.078, "energy_above_hull_meV_per_atom": 68, "cohesive_energy_eV_per_atom": 4.51, "band_gap_eV": 4.54, "gap_is_direct": false, "least_direct_gap_eV": 5.06, "density_g_per_cm3": 4.23, "volume_Å3_per_atom": 19.92, "magnetic_order": "none", "formation_energy_with_spin_orbit_eV_per_atom": -3.069, "band_gap_with_spin_orbit_eV": 4.39, "least_direct_gap_with_spin_orbit_eV": 4.87, "dimensions_of_bonding": 3, "is_polar": false, "nearest_neighbours_Å": {"Zr–F": 2.01, "Hg–F": 2.29}, "neighbours": {"Hg": "6 F at 2.29 Å [HgF₆ octahedron]", "Zr": "6 F at 2.01 Å [ZrF₆ octahedron]", "F": "1 Zr at 2.01 Å and 1 Hg at 2.29 Å (Zr–F–Hg 180°)"}, "lowest_mixture_of_other_formulas": [{"formula": "Hg5Zr3F22", "space_group": "P2_12_12", "share_of_atoms": 0.75, "formation_energy_eV_per_atom": -2.846, "structure_is_by_analogy": true}, {"formula": "ZrF4", "space_group": "P2_1/c", "share_of_atoms": 0.25, "formation_energy_eV_per_atom": -4.045, "structure_is_from": "the Materials Project"}], "energy_above_that_mixture_meV_per_atom": 68}, "structure": {"cell": {"a": 8.607}, "sites": [["Hg", "4a", 0, 0, 0], ["Zr", "4b", 0.5, 0.5, 0.5], ["F", "24e", 0.2662, 0, 0]], "relaxed_in": "r²SCAN", "before_relaxation": {"source": "a calculated one from the Open Quantum Materials Database", "space_group": "Fm-3m", "cell": {"a": 8.503}, "sites": [["Hg", "4a", 0, 0, 0], ["Zr", "4b", 0.5, 0.5, 0.5], ["F", "24e", 0.2638, 0, 0]]}}, "notes_on_the_results": {"notes": ["Through its 6 F, Hg shares corners with 6 Zr. Through its 6 F, Zr shares corners with 6 Hg.", "The formation energy is relative to solid Hg, ω-Zr (lower in r²SCAN than its usual form) and F₂ molecules.", "The relaxed crystal is itself among the listed phases, one built by analogy.", "No moments survive from a start with parallel spins.", "The band gap is indirect, from L to X. The least direct gap lies at a point near k = (0.67, 0, 0). Here k is in the reciprocal axes of the conventional cell."]}, "run_times": {"relaxation_and_ground_state": ["The learned potential PET-MAD, first guess at the structure, which DFT may not use (8 atoms): 13 s on 4 vCPUs (AMD EPYC).", "r²SCAN single point, 3 runs (8 atoms): from 3 s (4×4×4 k-mesh) to 7 s (4×4×4 k-mesh, spin-polarised) on 4 vCPUs (Intel Xeon), summing to 14 s.", "r²SCAN relaxation (8 atoms, 4×4×4 k-mesh, 5 steps): 4 s on 4 vCPUs (AMD EPYC).", "r²SCAN single point with band energies, 3 runs (8 atoms, 4×4×4 k-mesh): from 4 s (bands at 32 k-points) to 4 s (bands at 11 k-points) on 4 vCPUs (AMD EPYC), summing to 12 s.", "r²SCAN+SOC single point with band energies (8 atoms, 4×4×4 k-mesh, bands at 9 k-points): 12 s on 4 vCPUs (AMD EPYC).", "r²SCAN+SOC single point with band energies (8 atoms, 4×4×4 k-mesh, with a search for the band edges over many further k-points): 4 s on 16 vCPUs (AMD EPYC).", "Together these used 4.7 vCPU-minutes."]}}